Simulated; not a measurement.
{"formula": "CaGaF6", "space_group": "Fm-3m", "property": "electric field gradients and quadrupole couplings", "method": {"name": "r²SCAN", "program": "dft", "known_error": "In our tests on 74 crystals, none a known magnet or with a U, 83 quadrupole couplings lay typically 10% from the measured ones, but small ones can be far off, and in four salts with nearly degenerate d orbitals Fe's Mössbauer splittings were mostly 1.6 to 3 times too large."}, "notes": ["The gradients are for atoms at rest. Vzz is the tensor's principal value of largest size.", "The gradients are those of the magnetic state, whose order, uneven filling of the orbitals or slight distortion can give a site a gradient or an asymmetry that the structure's symmetry forbids. Where it makes a site's atoms differ, the largest is given.", "The remaining notes are on the crystal's structure and ground state.", "r²SCAN can give a metal moments that are too large, or that the real one lacks, and can choose the wrong order."], "caution": "The crystal's structure or ground state is in some doubt; see the notes after the results.", "values": {"sites": {"Ca": {"Vzz_1e21_V_per_m2": 0.0}, "Ga": {"Vzz_1e21_V_per_m2": 0.0}, "F": {"Vzz_1e21_V_per_m2": 5.44, "asymmetry": 0.0, "Vzz_axis": "along ⟨100⟩ (towards a neighbouring Ga)"}}}, "structure": {"cell": {"a": 8.245}, "sites": [["Ca", "4a", 0, 0, 0], ["Ga", "4b", 0.5, 0.5, 0.5], ["F", "24e", 0.2722, 0, 0]], "relaxed_in": "r²SCAN", "starting_structure": "a calculated one from the Alexandria database"}, "ground_state": {"method": "r²SCAN", "program": "dft", "energy_above_hull_meV_per_atom": 155, "magnetic_order": "ferromagnetic", "kind_of_order_is_decided_in_this_method": false}, "notes_on_the_results": {"notes": ["Among the atoms of F, Vzz lies along 3 different directions.", "By Löwdin's projections, F's p orbital along the axis of Vzz holds 1.82 electrons, and the two across it 1.87 each on average. These counts move charge from anions to cations, so they compare only between sites with like neighbours, and to about 0.03 electron. In our tests an imbalance of under 0.2 electron followed the gradient poorly.", "The remaining notes are on the crystal's structure and ground state.", "The magnetic order is undecided, since the lowest states are too close to rank with confidence.", "The crystal's carriers and moments are those of holes in its anions' p bands. A functional without exact exchange spreads such holes too far, and so can a hybrid on the same symmetric structure. A real crystal would probably trap them, on single anions or in bonds between two, and not be a magnetic metal."]}, "run_times": {"this_property": ["r²SCAN single point with electric field gradients (8 atoms, 14×14×14 k-mesh, spin-polarised): 17 s on 16 vCPUs (AMD EPYC).", "r²SCAN single point with electric field gradients (8 atoms, 11×11×11 k-mesh, spin-polarised): 25 s on 4 vCPUs (AMD EPYC).", "r²SCAN single point (8 atoms, 864 k-points, spin-polarised): 24 s on 4 vCPUs (AMD EPYC).", "Together these used 7.8 vCPU-minutes."]}}